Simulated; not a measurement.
{"formula": "Dy2NiSn6", "space_group": "Cmmm", "property": "surface energy and work function", "of": {"face": "(0 0 1)", "terminations": ["Dy2Sn2, with NiSn4 at 2.19 Å beneath it as cut", "NiSn4, with Dy2Sn2 at 2.19 Å beneath it as cut"]}, "method": {"name": "r²SCAN on a slab", "program": "our DFT code", "known_error": "In our r²SCAN tests, work functions were 0.2 eV too low on average and up to 0.7 (37 faces of 16 crystals), and five elements' mean surface energies within 21% of measurement; compounds' are untested."}, "notes": ["The slab has no spin, so any moment that Ni would take up at the face is left out.", "The surface stress is rough: in our test on one face of a metal, it went from 0.8 to 1.9 N/m with the mesh and the thickness.", "The cut breaks 16.2 Dy–Sn (3.16 to 3.47 Å), 8.1 Sn–Sn (3.08 Å) and 4.1 Ni–Sn (2.69 Å) bonds per nm², for the two new faces together.", "The slab's two sides differ, so its energy and stress are their means, and any pair of numbers is in the order of the terminations.", "The slab is bare and stoichiometric. A learned potential (PET-OMat) chose its cut and starting positions, from which r²SCAN relaxed it, with its middle held. A reconstruction may have been missed, and no other thickness was tried.", "The values leave out spin–orbit coupling.", "The remaining notes are on the crystal's structure and ground state.", "Dy is calculated as trivalent, with its 4f electrons held in the core, so their moment and levels are left out. Its PAW file is pslibrary's, regenerated with an added f projector that was set by agreement with VASP.", "The ground state's values with spin–orbit coupling are our DFT code's without it, plus the changes that VASP finds in r²SCAN, since our DFT code can't add it with our PAW files that hold 4f electrons in the core."], "structure": {"cell": {"a": 4.325, "b": 22.806, "c": 4.384}, "sites": [["Dy", "4i", 0, 0.1755, 0], ["Ni", "2c", 0.5, 0, 0.5], ["Sn", "4i", 0, 0.4318, 0], ["Sn", "4j", 0, 0.0688, 0.5], ["Sn", "4j", 0, 0.2934, 0.5]], "relaxed_in": "r²SCAN", "starting_structure": "a calculated one from the Materials Project", "slab": {"atoms": 27, "thickness_A": 13.2, "surface_cell": {"a": 4.32, "b": 11.61, "gamma": 100.7}}}, "values": {"mean_surface_energy_J_per_m2": 1.08, "work_function_eV": [3.6, 4.63], "mean_tensile_surface_stress_averaged_over_directions_N_per_m": 1.0, "outer_atoms_move_out_from_slab_middle_A": [{"Dy": -0.12, "Sn": 0.08}, {"Ni": -0.25, "Sn": 0.06}]}, "ground_state": {"method": "r²SCAN", "program": "our DFT code", "energy_above_hull_meV_per_atom": 0, "magnetic_order_without_4f_moments": "none"}, "notes_on_the_results": {"notes": ["Another cut of this face gives 1.11 J/m²."]}, "run_times": {"this_property": ["The learned potential PET-OMat, first guess at the structure, which DFT may not use (9 atoms): 6 s on 4 vCPUs (AMD EPYC).", "The learned potential PET-OMat, screening and relaxations of candidate slabs, 3 runs (at most 112 atoms): from 23 s (1 face) to 3.5 min (14 faces) on 16 vCPUs (AMD EPYC), summing to 4.7 min.", "Our DFT code, r²SCAN relaxation in a fixed cell, 5 runs (cell with vacuum): from 13 s (9 atoms, 81 k-points, 4 steps) to 74 s (27 atoms, 36 k-points, 7 steps) on 16 vCPUs (AMD EPYC), summing to 4.7 min.", "Our DFT code, r²SCAN single point (9 atoms, 169 k-points, cell with vacuum): 51 s on 4 vCPUs (AMD EPYC).", "Our DFT code, r²SCAN single point, 7 runs: from 22 s (9 atoms, 975 k-points) to 90 s (27 atoms, 65 k-points, cell with vacuum) on 16 vCPUs (AMD EPYC), summing to 5.0 min.", "Together these used 3.9 vCPU-hours.", "These runs were for 5 cuts of its faces together."]}}